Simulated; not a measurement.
{"formula": "Na2SiO3", "space_group": "Cmc2_1", "property": "relaxed structure and ground state", "method": {"name": "RPBE", "program": "dft", "in_general": "The crystal is relaxed with density functional theory in a plane-wave PAW code, using RPBE, a GGA functional, with spin. DFT starts from a learned potential's guess (PET-MAD or PET-OMat) where that lies near the starting structure, and from the starting structure too where the guess goes far. A few collinear magnetic orders are tried wherever a moment survives, and the relaxation keeps the starting symmetry unless such an order lowers it. All this is at 0 K, for perfectly ordered crystals, without zero-point energy, spin–orbit coupling, a Hubbard U or long-range dispersion forces."}, "values": {"volume_Å3_per_atom": 13.89, "density_g_per_cm3": 2.43, "formation_energy_eV_per_atom": -2.219, "band_gap_eV": 3.91, "least_direct_gap_eV": 4.16, "magnetic_order": "none"}, "structure": {"cell": {"a": 10.765, "b": 6.248, "c": 4.956}, "sites": [["Na", "8b", 0.1645, 0.1613, 0], ["Si", "4a", 0, 0.3434, 0.467], ["O", "4a", 0, 0.4193, 0.135], ["O", "8b", 0.1285, 0.2137, 0.5192]], "relaxed_in": "RPBE", "starting_structure": "a measured one from the Crystallography Open Database", "before_relaxation": {"space_group": "Cmc2_1", "cell": {"a": 10.43, "b": 6.02, "c": 4.81}, "sites": [["Na", "8b", 0.166, 0.161, 0], ["Si", "4a", 0, 0.334, 0.437], ["O", "4a", 0, 0.423, 0.105], ["O", "8b", 0.13, 0.214, 0.5]]}}, "measured": ["Measured at an unlisted temperature: a = 10.430 Å, b = 6.020 Å and c = 4.810 Å (Grund and Pizy, Acta Crystallographica 5, 837, 1952; COD 2310858). The relaxed volume is 10.4% larger. In the measured cell, the relaxed fractional coordinates put every atom within 0.09 Å of its measured place."], "notes_on_the_results": {"notes": ["Relaxed Na₂SiO₃: space group Cmc2_1, 12 atoms in the primitive cell, 13.89 Å³ per atom, 2.43 g/cm³", "Neighbours: Na has 5 O at 2.36 to 2.62 Å [distorted NaO₅ trigonal bipyramid]. Si has 4 O (2 at 1.62, 1 at 1.70 and 1 at 1.71 Å) [SiO₄ tetrahedron, angles 103 to 117°]. O1 has 2 Si at 1.70 and 1.71 Å (135° apart) and 2 Na at 2.49 Å. O2 has 1 Si at 1.62 Å and 4 Na at 2.36 to 2.62 Å. The shortest Na–Si distance is 3.13 Å, Si–Si 3.16 Å and Na–Na 3.19 Å.", "Formation energy: −2.219 eV per atom, from bcc Na (space group Im-3m), Si (space group Fd-3m) and O₂ molecules.", "Magnetism: no moments survive from a start with parallel spins.", "Band gap (RPBE): 3.91 eV, indirect, from the zone-boundary point k = (0, 0, 0.5) to Γ. The least direct gap is 4.16 eV, at Γ. Here k is in the reciprocal axes of the conventional cell."]}, "run_times": {"this_calculation": ["RPBE single point, 2 runs (12 atoms): 9 s (72 k-points, spin-polarised) and 13 s (252 k-points) on 4 vCPUs (Intel Xeon).", "RPBE relaxation (12 atoms, 72 k-points, 7 steps): 11 s on 4 vCPUs (Intel Xeon).", "RPBE single point with band energies, 4 runs (12 atoms, 75 k-points): from 7 s to 16 s (both of those: bands at 15 k-points) on 4 vCPUs (Intel Xeon), summing to 45 s.", "Together these used 5.2 vCPU-minutes."]}}